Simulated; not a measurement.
{"formula": "BaAu2GeS4", "space_group": "C222_1", "property": "surface energy and band edges", "of": {"face": "(0 0 1)", "termination": "half a plane of Ba, with S at 0.91 Å beneath it as cut"}, "method": {"name": "r²SCAN on a slab, with HSE06 for the band edges that are marked so", "program": "dft", "known_error": "In our tests on ten faces, ionisation energies were on average 0.4 eV off in HSE06 and 0.8 in r²SCAN, and up to 1.1 and 1.7 too low (MgO), and seven faces' affinities 0.3 and 0.4 eV off on average, and up to 0.9 and 1.2; the surface energy is untested."}, "notes": ["The cut leaves half of one plane on each side, and a face that ends in a whole plane can have very different values.", "The slab is bare and stoichiometric. A learned potential (PET-OMat) chose its cut and starting positions, from which r²SCAN relaxed it, with its middle held. A reconstruction may have been missed.", "The values leave out spin–orbit coupling.", "The remaining notes are on the crystal's structure and ground state.", "The gap in r²SCAN is typically 20 to 30% too narrow, by our tests."], "structure": {"cell": {"a": 6.471, "b": 11.122, "c": 11.096}, "sites": [["Ba", "4b", 0, 0.2272, 0.25], ["Au", "8c", 0.0207, 0.0925, 0.5932], ["Ge", "4a", 0.4791, 0, 0], ["S", "8c", 0.1806, 0.335, 1], ["S", "8c", 0.2167, 0.4903, 0.3324]], "relaxed_in": "r²SCAN", "starting_structure": "a guess, made by putting other elements into another crystal's structure, and relaxing or resizing it with learned potentials", "slab": {"atoms": 64, "thickness_A": 22.2, "surface_cell": {"a": 6.47, "b": 11.12, "gamma": 90.0}}}, "values": {"surface_energy_J_per_m2": 0.39, "ionisation_energy_eV": 3.85, "electron_affinity_eV": 2.59, "ionisation_energy_hse06_eV": 4.11, "electron_affinity_hse06_eV": 2.36, "gap_at_face_eV": 1.26, "tensile_surface_stress_averaged_over_directions_N_per_m": 0.1, "outer_atoms_move_out_from_slab_middle_A": {"Ba": -0.67}}, "ground_state": {"method": "r²SCAN", "program": "dft", "energy_above_hull_meV_per_atom": 0, "magnetic_order": "none"}, "notes_on_the_results": {"notes": ["The cut breaks 11.1 Ba–S (3.24 to 3.53 Å) bonds per nm², besides 5.6 Au–S (3.28 Å) contacts, for the two new faces together."]}, "run_times": {"this_property": ["The learned potential PET-OMat, first guess at the structure, which DFT may not use (16 atoms): 9 s on 4 vCPUs (AMD EPYC).", "The learned potential PET-OMat, screening and relaxations of candidate slabs, 3 runs (at most 128 atoms): from 49 s (1 face) to 9.2 min (12 faces) on 16 vCPUs, summing to 11 min.", "r²SCAN relaxation in a fixed cell, 8 runs (6 k-points, cell with vacuum): from 28 s (32 atoms, 4 steps) to 67 s (80 atoms, 5 steps) on 16 vCPUs, summing to 5.8 min.", "r²SCAN single point, 6 runs (8 k-points, cell with vacuum): from 22 s (32 atoms) to 56 s (80 atoms) on 16 vCPUs (Intel Xeon), summing to 3.9 min.", "r²SCAN single point, 9 runs: from 32 s (16 atoms, 40 k-points) to 69 s (32 atoms, 8 k-points, cell with vacuum) on 4 vCPUs (Intel Xeon), summing to 7.5 min.", "r²SCAN single point with band energies, 4 runs (8 k-points, bands at 14 k-points, cell with vacuum): from 56 s (48 atoms) to 2.9 min (80 atoms) on 16 vCPUs (Intel Xeon), summing to 7.4 min.", "r²SCAN single point with band energies, 2 runs (16 atoms, bands at 1 k-point): 13 s (24 k-points) and 17 s (63 k-points) on 4 vCPUs (Intel Xeon).", "HSE06 single point with band energies (16 atoms, 63 k-points, bands at 1 k-point): 19 s on 32 vCPUs (AMD EPYC).", "HSE06 single point, 4 runs (cell with vacuum): from 57 s (32 atoms, 4 k-points) to 88 s (48 atoms, 2 k-points) on 16 vCPUs, summing to 4.5 min.", "Together these used 9.5 vCPU-hours.", "These runs were for 4 cuts of its faces together."]}}